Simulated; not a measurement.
{"step": "cyclo[CCCHCHCHCH]* + O* → cyclo[CCCCHCHCH]* + OH*", "face": "Mo(321)", "about": "Part of a network of reactions for the thermal atomic layer deposition of Mo on itself. The slab was cut from the crystal at rev-vdW-DF2's lattice (a = 3.149 Å), and is 8.2 Å thick, with its lowest 45% of atoms held. It has narrow (110) terraces, between close-packed steps. In rev-vdW-DF2's tests of this slab with Cl, CO and an adatom, a finer k-mesh than the energies' moved an energy of adsorption by up to 0.02 eV (0.9%), a wider cell (where the site was the same) by 0.010 eV (0.5%), and more held layers by 0.007 eV (0.4%), where the percentages are of those energies' mean size.", "method": "Plane-wave PAW DFT in our DFT code. rev-vdW-DF2 made the structures and vibrations, from starts that learned potentials proposed, and r²SCAN+rVV10, optB88-vdW and RPBE are single points on those structures. optB88-vdW is close kin to rev-vdW-DF2, so their agreement shows little, and RPBE has no dispersion, so it binds large fragments too weakly. A star marks what is adsorbed. Each fragment is alone in its cell on a clean face, where a film that grows is crowded and rough. Energies are electronic, with no zero-point energy unless they say so. The slab is Mo66, with its lowest 30 atoms held, in a cell of 1.11 nm² by 25 Å, with a dipole correction. Its k-mesh is 2×2 shifted for structures and 3×3 for energies, which are extrapolated from a Gaussian smearing of 0.2 eV. Each energy had a search for lower electronic states. rev-vdW-DF2's also tested for a magnet, and the other methods have spin only where it found one. Wavenumbers are with the slab held still, so by the reduced mass the stretch of a bond to one of its atoms is too low, by up to about half where that atom is much the lighter. Reactants and products are each at their lowest found, and apart, from runs that aren't among those timed here. Atoms count as bonded within 1.22 times the sum of their covalent radii plus 0.1 Å, and hollows of different stacking aren't told apart.", "search": "The learned potential PET-MAD began 18 scans and 40 guesses with the bonds half made, and refined the lowest, which it also tried at 24 other places. Another learned potential climbed from 32 copies of the lowest tops. DFT tried 4 of the lowest paths, and a lower one may exist. Moves between sites and conformers are taken to be faster than the step. One calculator jumped between all these structures, which is the likely cause of any warning on its trajectory's energy.", "known_errors": ["Against 15 barriers of small molecules on Ru, Rh, Ir and NiAl, derived from measurements (three are those of functionals that match molecular beams, one of them RPBE), the mean absolute error was 0.41 eV (46% of the mean size) in rev-vdW-DF2, 0.50 (55%) in r²SCAN+rVV10, 0.35 (39%) in optB88-vdW and 0.16 (18%) in RPBE. On average rev-vdW-DF2 put the 7 from the gas 0.56 eV (77%) too low, the 5 splittings on the surface 0.29 eV (31%) too low and the 3 recombinations 0.28 eV (22%) too high. In rev-vdW-DF2, 29 differences between them of over 0.2 eV (0.87 on average) were 58% off, and 86% had the right sign. So rev-vdW-DF2 missed our pass mark (0.2 eV and 25%, with differences under 50% off and 85% right in sign). RPBE met it. Trends between faces are barely tested. No measured case had a halogen, a precursor or a large ligand, or was on Mo or a silicide.", "A random 162 steps were searched again on PET-MAD alone, about three times as hard and from another seed. In rev-vdW-DF2 its top was over 0.1 eV lower (about 14% of a typical barrier) in 24, and that much higher in 11. Only 10 of the lower ones were converged saddles that lead to the products, and those were at most 0.5 eV lower.", "As a test of the program alone, VASP made r²SCAN+rVV10 single points on the same structures for 1099 steps of smaller fragments without spin. Its barriers differed from our DFT code's by a mean 0.004 eV (0.6% of their mean size), and by at most 0.03."], "outcome": "The top is a saddle that was converged on DFT's forces, with a negative curvature along its mode. DFT relaxations from its two sides gave the structures before and after it. Those could stop at 0.05 eV/Å, so either may be a shelf and no true minimum.", "top_above_the_reactants_eV": {"rev-vdW-DF2": 1.64, "r²SCAN+rVV10": 1.65, "optB88-vdW": 1.72, "RPBE": 1.86, "range": "0.22 eV, 13% of their mean size (0.08 eV without RPBE)"}, "reaction_energy_eV": {"rev-vdW-DF2": 0.69, "r²SCAN+rVV10": 0.67, "optB88-vdW": 0.77, "RPBE": 0.63, "range": "0.14 eV, 20% of their mean size (0.10 eV without RPBE)", "signs": "agree"}, "rates": {"about": "By transition-state theory, at kT/h over the highest in free energy of the top and the two sides, with no tunnelling, diffusion or count of equivalent paths. Where two fragments meet, a constant is per site, and is to be multiplied by both coverages. The adsorbate's atoms vibrate harmonically on a rigid slab, with imaginary modes and those under 50 cm⁻¹ raised to that, which understates the entropy of what is loosely bound.", "°C": [200, 300, 400], "forward": {"rev-vdW-DF2_zero_point_change_to_the_top_eV": -0.13, "rev-vdW-DF2_prefactor_over_the_top_at_300_°C_per_s": "2.4e+12", "log10_rate_constant_per_s": {"rev-vdW-DF2": [-3.7, -0.9, 1.1], "r²SCAN+rVV10": [-3.8, -1.0, 1.0], "optB88-vdW": [-4.6, -1.6, 0.5], "RPBE": [-6.1, -2.8, -0.6], "range": [2.4, 1.9, 1.7], "range_without_RPBE": [0.9, 0.7, 0.6]}}, "backward": {"rev-vdW-DF2_zero_point_change_to_the_top_eV": -0.1, "rev-vdW-DF2_prefactor_over_the_top_at_300_°C_per_s": "1.7e+12", "log10_rate_constant_per_s": {"rev-vdW-DF2": [3.2, 4.8, 5.9], "r²SCAN+rVV10": [2.9, 4.5, 5.6], "optB88-vdW": [3.0, 4.6, 5.8], "RPBE": [0.1, 2.2, 3.7], "range": [3.1, 2.6, 2.2], "range_without_RPBE": [0.3, 0.3, 0.3]}}}, "in_rev-vdW-DF2": {"apart": {"cyclo[CCCHCHCHCH]*": "C to 3 Mo; C to 4 Mo; C to 1 Mo (×4)", "O*": "O to 3 Mo", "cyclo[CCCCHCHCH]*": "C to 3 Mo (×2); C to 1 Mo (×2); C to 2 Mo; C to 4 Mo", "OH*": "O to 2 Mo"}, "along_the_path": {"before": {"eV_against_the_top_on_the_structures_mesh": -1.45, "parting_C9–H10_Å": 1.09, "forming_H10–O11_Å": 2.39, "bonded": "C to 3 Mo; C to 4 Mo; C to 1 Mo (×3); C to 2 Mo; O to 3 Mo"}, "top": {"eV_against_the_top_on_the_structures_mesh": 0.0, "parting_C9–H10_Å": 1.67, "forming_H10–O11_Å": 1.09, "bonded": "C to 3 Mo; C to 2 Mo (×3); C to 1 Mo (×2); O to 3 Mo"}, "after": {"eV_against_the_top_on_the_structures_mesh": -0.04, "parting_C9–H10_Å": 2.23, "forming_H10–O11_Å": 0.99, "bonded": "C to 3 Mo; C to 2 Mo (×3); C to 1 Mo (×2); O to 3 Mo"}}, "at_the_top": {"bonds_to_the_slab_Å": {"C1–Mo(s)": [2.27, 2.28, 2.28], "C2–Mo(s)": [2.03, 2.41], "C3–Mo(s)": [2.45], "C5–Mo(s)": [2.27], "C7–Mo(s)": [2.41, 2.43], "C9–Mo(s)": [2.18, 2.51], "O11–Mo(s)": [2.11, 2.12, 2.2]}, "own_bonds_Å": {"C1–C2": 1.5, "C2–C3": 1.43, "C3–C5": 1.43, "C5–C7": 1.44, "C1–C9": 1.44, "C7–C9": 1.47}, "bader_charge_e": -2.56, "bader_charges_e": {"C1": -0.56, "C2": -0.48, "C3": -0.14, "C5": -0.15, "C7": -0.26, "C9": -0.43, "O11": -1.17}, "work_function_eV": {"clean": 4.45, "with_it": 4.13}, "d_band_centre_of_the_bonded_atoms_when_clean_eV": -0.2, "largest_move_of_a_slab_atom_Å": 0.17, "wavenumbers_cm-1": "406i 166 212 245 277 282 300 332 375 439 459 506 579 611 658 710 752 770 814 881 924 976 995 1075 1175 1190 1290 1345 1366 1715 2960 2966 3084", "structure_Å": "C1 0.00 0.00 0.53; C2 0.99 -1.13 0.61; C3 0.78 -2.28 1.45; H4 1.65 -2.90 1.70; C5 -0.44 -2.44 2.16; H6 -0.54 -3.17 2.97; C7 -1.52 -1.55 1.83; H8 -2.41 -1.59 2.48; C9 -1.31 -0.33 1.04; H10 -1.95 1.21 0.94; O11 -1.87 2.11 0.34; Mo(s) -1.01 -0.48 -1.45; Mo(s) 0.02 1.98 -0.61; Mo(s) 1.95 0.16 -0.62; Mo(s) 1.03 -2.31 -1.49; Mo(s) -1.06 -3.15 0.09; Mo(s) -3.11 -1.08 0.06; Mo(s) -2.98 1.46 -1.44; Mo(s) -1.98 3.97 -0.65"}}, "run_times": ["a search for a fragment's poses with the learned potential PET-MAD (76 atoms): 481 s on 16 vCPUs (AMD EPYC).", "a search for a step's saddles with the learned potential PET-MAD (77 atoms): 617 s on 16 vCPUs (Intel Xeon).", "rev-vdW-DF2 search for a saddle and its ends in our DFT code, with the learned potential PET-MAD choosing the steps, 2 runs (77 atoms): 555 to 909 s each on 16 vCPUs (AMD EPYC, Intel Xeon).", "rev-vdW-DF2 relaxation of a slab in our DFT code (66 atoms): 29 s on 16 vCPUs (AMD EPYC).", "rev-vdW-DF2 single point on a slab in our DFT code, with a search for lower electronic states, 3 runs (66 to 77 atoms): 16 to 365 s each on 16 vCPUs (AMD EPYC).", "r²SCAN+rVV10 single point on a slab in our DFT code, with a search for lower electronic states, 2 runs (66 to 77 atoms): 117 to 219 s each on 16 vCPUs (AMD EPYC).", "optB88-vdW single point on a slab in our DFT code, with a search for lower electronic states, 2 runs (66 to 77 atoms): 36 to 125 s each on 16 vCPUs (AMD EPYC, Intel Xeon).", "RPBE single point on a slab in our DFT code, with a search for lower electronic states, 2 runs (66 to 77 atoms): 34 to 64 s each on 16 vCPUs (AMD EPYC, Intel Xeon).", "searches for saddles and their ends with a learned potential, and not DFT (77 atoms): 24 s on one shared H100.", "rev-vdW-DF2 force constants of an adsorbate by finite differences in our DFT code, 2 runs (77 atoms): 454 to 2,759 s each on 16 vCPUs (AMD EPYC, Intel Xeon)."]}